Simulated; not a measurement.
{"formula": "Cu2ZnGeS4", "space_group": "I-42m", "property": "lattice thermal conductivity", "of": {"temperature_K": 600}, "method": {"name": "the phonons' Boltzmann equation with three-phonon, four-phonon and isotope scattering, and wave-like tunnelling between branches, on forces from r²SCAN", "program": "The DFT code, phono3py 4.13 and FourPhonon 1.3, with our own scripts for the force constants", "known_error": "In our test of r²SCAN near 300 K on 7 crystals with such strongly damped phonons, it was typically a factor of 1.4 from the measured value, and mostly too low."}, "notes": ["The crystal is taken as perfectly ordered, and any mixing of its elements on one kind of site, as in a solid solution, would usually lower the conductivity, and greatly if their masses differ widely.", "The conductivity is a mean over directions, for the perfect lattice as it is at 0 K, whether or not that survives to this temperature.", "The force constants were fitted to the forces in 140 randomly displaced supercells, with Born charges found by perturbation theory with r²SCAN.", "The strongest bonds set the cubic forces' share, which says little of a loosely held atom.", "The carriers' medians are weighted by the heat that each mode carries, and that of the free path needn't be the product of the other two. These medians follow whichever modes still carry the heat, so more scattering can raise them.", "Branches are counted from the lowest at each wavevector.", "The phonons' mesh has 1,210 wavevectors, and a listed mode's share of the heat is that of all its equivalent wavevectors together. The modes nearest Γ also stand for the longer waves that the mesh misses, so their shares, and those of the lowest frequencies, depend on the mesh. The four-phonon rates are sampled at random, so the lifetime and share of a mode that is scattered mostly that way can be far off.", "Tunnelling between branches is in the conductivity, and is left out of the shares of the heat and of the medians. Tunnelling isn't calculated again for any figure in grains, with one isotope or without four-phonon scattering.", "The grains' walls are taken to scatter every phonon.", "Wavevectors q are in the reciprocal axes of the conventional cell.", "The remaining notes are on the crystal's structure and ground state.", "r²SCAN puts Cu's and Ag's filled d levels too high, so such a compound's gap is typically 0.6 to 1.1 eV too narrow, and can close."], "caution": "Some of these results are doubtful; see the notes after them.", "values": {"conductivity_W_per_m_K": 4.0, "conductivity_by_axis_W_per_m_K": {"a": 4.1, "b": 4.1, "c": 3.6}, "isotopically_pure_conductivity_W_per_m_K": 4.0, "conductivity_in_100_nm_grains_W_per_m_K": 2.3, "lattice_thermal_diffusivity_mm2_per_s": 1.8, "isochoric_heat_capacity_MJ_per_m3_K": 2.18, "heat_carriers": {"median_free_path_nm": 67, "median_speed_km_per_s": 2.7, "median_lifetime_ps": 24, "percent_of_heat_capacity_that_carries_half_the_heat": 0.49}, "frequency_below_which_heat_is_carried_cm-1": {"50%": 43, "90%": 76}, "percent_of_heat_by_frequency_cm-1": {"0 to 20": 15, "20 to 40": 32, "40 to 60": 32, "60 to 80": 12, "80 to 100": 2, "100 to 120": 1, "120 to 140": 3, "over 140": 2}, "percent_of_heat_by_branch": {"1": 37, "2": 30, "3": 24, "4": 1, "5": 1, "6": 1, "7 to 24": 7}, "modes_that_carry_the_most_heat": [{"branch": 3, "at": "q = (1/11, 0, 0)", "equivalent_wavevectors": 4, "frequency_cm-1": 29, "speed_km_per_s": 5.0, "lifetime_ps": 64, "percent_of_heat": 7.0}, {"branch": 3, "at": "q = (1/11, 0, 1/5)", "equivalent_wavevectors": 8, "frequency_cm-1": 46, "speed_km_per_s": 5.2, "lifetime_ps": 23, "percent_of_heat": 4.9}, {"branch": 2, "at": "q = (1/11, 0, 0)", "equivalent_wavevectors": 4, "frequency_cm-1": 19, "speed_km_per_s": 3.2, "lifetime_ps": 73, "percent_of_heat": 3.4}, {"branch": 1, "at": "q = (1/11, 0, 1/5)", "equivalent_wavevectors": 8, "frequency_cm-1": 19, "speed_km_per_s": 2.2, "lifetime_ps": 84, "percent_of_heat": 3.2}, {"branch": 3, "at": "q = (0, 0, 1/5)", "equivalent_wavevectors": 2, "frequency_cm-1": 32, "speed_km_per_s": 5.0, "lifetime_ps": 52, "percent_of_heat": 3.1}, {"branch": 1, "at": "q = (1/11, 0, 0)", "equivalent_wavevectors": 4, "frequency_cm-1": 19, "speed_km_per_s": 3.2, "lifetime_ps": 70, "percent_of_heat": 3.1}, {"branch": 3, "at": "q = (1/11, 1/11, 0)", "equivalent_wavevectors": 4, "frequency_cm-1": 45, "speed_km_per_s": 5.2, "lifetime_ps": 25, "percent_of_heat": 2.6}, {"branch": 2, "at": "q = (1/11, 0, 1/5)", "equivalent_wavevectors": 8, "frequency_cm-1": 28, "speed_km_per_s": 3.2, "lifetime_ps": 30, "percent_of_heat": 2.5}], "heat_capacity_weighted_anharmonic_linewidth_percent_of_frequency": 5.5, "cubic_forces_at_classical_thermal_displacements_percent_of_harmonic": 29, "four_phonon_percent_of_heat_carrying_phonons_scattering": 26, "tunnelling_percent_of_conductivity": 6}, "structure": {"cell": {"a": 5.28, "c": 10.626}, "sites": [["Cu", "4d", 0, 0.5, 0.25], ["Zn", "2a", 0, 0, 0], ["Ge", "2b", 0, 0, 0.5], ["S", "8i", 0.2422, 0.2422, 0.373]], "relaxed_in": "r²SCAN", "starting_structure": "a calculated one from the Materials Project"}, "ground_state": {"method": "r²SCAN", "program": "dft", "energy_above_hull_meV_per_atom": 0, "magnetic_order": "none"}, "notes_on_the_results": {"notes": ["The conductivity would be 36% higher without four-phonon scattering, and unchanged in the relaxation-time approximation.", "Our own correction for the longest sound waves, which phono3py's mesh samples poorly, gives 15% of the conductivity.", "At 600 K its phonons are strongly damped. Heat then also shifts their frequencies, which is left out, and can change the value by a third or more.", "A separate calculation of its harmonic spectrum, by frozen waves, found no imaginary mode at its own wavevectors."]}, "run_times": {"this_property": ["Drawing of randomly displaced supercells: 1 s on 4 vCPUs (AMD EPYC).", "r²SCAN single point, 70 runs: from 11 s (32 atoms, 16 k-points) to 66 s (40 atoms, 12 k-points) on 16 vCPUs, summing to 28 min.", "r²SCAN single point, 74 runs: from 24 s (24 atoms, 18 k-points) to 1.8 min (40 atoms, 9 k-points) on 4 vCPUs, summing to 61 min.", "r²SCAN DFPT permittivity and Born charges with their ground state (8 atoms, 245 k-points, 2,400-point k-mesh for the field's response in a reduced basis): 5.5 min on 16 vCPUs (AMD EPYC).", "phono3py and FourPhonon, phonon Boltzmann transport with three-phonon scattering and randomly sampled four-phonon processes, after a fit of force constants to given forces (8 atoms, 1,210 three-phonon q-points): 2.9 min on 16 vCPUs (AMD EPYC).", "Together these used 14 vCPU-hours."]}}